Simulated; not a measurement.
{"material": "Os(0001) on Y₂SiO₅(001) (X2 oxyorthosilicate structure)", "family": "metal films on oxides and halides", "design": {"metal": "Os(0001)", "substrate": "Y2SiO5(001)"}, "interface": "Os(0001) on Y₂SiO₅(001) (X2 oxyorthosilicate structure)", "metal_structure": "hcp", "model": "A clean film on a clean face, at 0 K. It is strained to a common cell with at least six of its atoms to a layer, and never to a smaller one or a multiple of that, even where the two lattices match, so it usually meets the face at many different sites. The work of adhesion is the work to part them, or twice the metal's surface energy if that is less. The contact angle follows from it by the Young–Dupré equation.", "method": "r²SCAN+rVV10 with PAW at 450 eV, in the DFT code. The learned potential PET-MAD searched for the face's reconstruction and the film's placing, and DFT relaxed the lowest that it found, with the ceramic's lower half held and the film's outer layers rigid. There is no dipole correction. Each material's crystal and surface energy, and an insulator's band edges, were calculated once beforehand, and aren't among this design's timed runs.", "check_against_measurements": {"summary": "The work of adhesion was compared with published wetting, mostly read at second hand (Harding 1970, Ogino 1973, Li 1992, Gladkikh 2015, and others). Nearly all is of liquid drops, whose works were divided by 0.78, the median ratio of the liquids' measured tensions to the calculated surface energies. On 46 pairs, changes were 0.73 J/m² off, against 0.84 for predicting none, but changes of substrate alone were no better than predicting none, and Fe, Co and Ni on silica came out about 1 J/m² too low. So the least change is supported only for a change of metal. A single contact angle, fitted to all pairs, does better, at 0.60. Pairs that reacted in the laboratory were left out, though some are allowed here, such as Ti on MgO. The angle was not scored, and the height and the barrier are unchecked. Three pairs that were found later, on Y₂O₃ and BaTiO₃, were missed by 0.4 to 0.6 J/m², and leave those figures nearly as they are. Only 16 of the listed crystals were compared, so the rest are unchecked, as are films of Sb, Bi and compounds.", "properties": {"work of adhesion": {"bar": "missed, with an error in a change of 0.73 J/m² where at most 0.45 was allowed, and 73% of signs right where 80% were needed", "least_change_taken_as_resolved": "0.8 J/m²"}}, "failed": {"a work of adhesion's change between two substrates": "an error in a change of 0.68 J/m², against a bar of 0.45 and 0.60 for predicting no change"}}, "work_of_adhesion_J_per_m2": 1.08, "work_to_part_J_per_m2": 1.08, "work_to_part_before_sides_relax_J_per_m2": 1.5, "work_to_part_by_PET_MAD_J_per_m2": 0.76, "given_back_as_sides_relax_J_per_m2": {"film": 0.17, "ceramic": 0.26}, "contact_angle_degrees": 135, "metal_surface_energy_J_per_m2": 3.64, "ceramic_surface_energy_mean_of_both_faces_J_per_m2": 1.57, "first_layer_above_highest_ceramic_atom_angstrom": 2.23, "first_layer_to_nearest_ceramic_atom": {"Os–Y": {"least_angstrom": 2.68, "mean_angstrom": 3.53, "film_atoms": 15, "film_atoms_near_the_least": 2, "near_means_within_angstrom": 0.35}, "Os–O": {"least_angstrom": 2.15, "mean_angstrom": 3.05, "film_atoms": 15, "film_atoms_near_the_least": 4, "near_means_within_angstrom": 0.35}, "Os–Si": {"least_angstrom": 3.43, "mean_angstrom": 4.36, "film_atoms": 15, "film_atoms_near_the_least": 3, "near_means_within_angstrom": 0.35}}, "in_the_top_angstrom_of_a_cell_of_the_bare_face": "4 O and 1 Y", "area_angstrom2": 96.4, "film_principal_strains": [0.0492, -0.0513], "angle_as_laid_between_film_shortest_in_plane_bond_and_face_shortest_repeat_degrees": 0.0, "k_mesh": [3, 2, 1], "electron_barrier_with_HSE06_edges_eV": 3.51, "ceramic_HSE06_gap_on_its_mesh_eV": 6.59, "barrier_range_over_the_middle_atoms_eV": 0.78, "barrier_definition": "The bulk's HSE06 conduction edge, lined up on the electrostatic potential at the slab's middle atoms, less the slab's r²SCAN+rVV10 Fermi level. The range is the span of those atoms' line-ups. That span is between single sites of a thin, relaxed slab, and isn't the mean's error. In 173 test designs the innermost atoms alone moved the mean by at most about 0.25 eV.", "bulk_HSE06_and_r2SCAN_edges_seconds_on_16_CPUs": 223, "crystals": ["Y₂SiO₅ is indexed in C2/c, with a = 14.403 Å, b = 6.693 Å, c = 10.373 Å, β = 122.2°, as DFT relaxed it. It started from the Crystallography Open Database's entry 1542007, which PET-MAD relaxed first."], "structure_relaxed_by_PET_MAD": {"cell_angstrom": [[-5.12, -6.069, 0.0], [10.761, -6.069, 0.0], [0.0, 0.0, 27.408]], "elements": ["Y", "Y", "O", "O", "O", "O", "O", "O", "Y", "Y", "O", "O", "O", "O", "Si", "Si", "Si", "Si", "O", "O", "O", "O", "Y", "Y", "O", "O", "O", "O", "O", "O", "Y", "Y", "Y", "Y", "O", "O", "O", "O", "O", "O", "Y", "Y", "O", "O", "O", "O", "Si", "Si", "Si", "Si", "O", "O", "O", "O", "Y", "Y", "O", "O", "O", "O", "O", "O", "Y", "Y", "Os", "Os", "Os", "Os", "Os", "Os", "Os", "Os", "Os", "Os", "Os", "Os", "Os", "Os", "Os", "Os", "Os", "Os", "Os", "Os", "Os", "Os", "Os", "Os", "Os", "Os", "Os", "Os", "Os", "Os", "Os", "Os", "Os", "Os", "Os", "Os", "Os", "Os", "Os", "Os", "Os", "Os", "Os", "Os", "Os", "Os", "Os", "Os", "Os", "Os", "Os", "Os", "Os", "Os", "Os", "Os", "Os", "Os", "Os", "Os"], "positions_angstrom": [[4.06, -7.128, 5.669], [1.24, -1.059, 5.669], [9.755, -6.316, 5.5], [1.814, -6.316, 5.5], [4.985, -9.04, 5.752], [2.164, -2.97, 5.752], [-3.149, -5.138, 6.25], [4.792, -5.138, 6.25], [0.795, -4.426, 6.514], [3.616, -10.495, 6.514], [7.777, -7.99, 6.462], [-0.164, -7.99, 6.462], [-0.293, -2.395, 6.711], [2.528, -8.464, 6.711], [9.219, -7.388, 6.63], [1.278, -7.388, 6.63], [-2.506, -5.522, 7.696], [5.435, -5.522, 7.696], [5.044, -7.14, 7.769], [-2.897, -7.14, 7.769], [-0.93, -5.231, 7.824], [7.011, -5.231, 7.824], [6.379, -9.077, 7.683], [3.559, -3.008, 7.683], [9.441, -6.542, 8.027], [1.5, -6.542, 8.027], [1.505, -3.737, 8.432], [4.325, -9.806, 8.432], [-3.4, -4.798, 8.832], [4.541, -4.798, 8.832], [0.383, -1.705, 9.018], [3.204, -7.774, 9.018], [0.518, -5.254, 9.641], [8.44, -5.248, 9.636], [7.066, -8.29, 9.643], [-0.93, -8.287, 9.637], [-0.613, -3.271, 10.426], [2.223, -9.306, 10.376], [10.187, -6.449, 10.61], [2.288, -6.409, 10.569], [-2.698, -3.964, 10.909], [5.262, -3.89, 10.944], [4.682, -7.89, 10.861], [1.792, -1.8, 10.89], [-1.37, -5.967, 10.868], [6.559, -5.931, 10.863], [6.258, -7.563, 10.842], [-1.746, -7.579, 10.841], [2.574, -5.696, 12.005], [5.292, -11.741, 12.019], [1.264, -4.694, 12.021], [3.962, -10.766, 11.98], [-4.092, -4.949, 12.231], [4.002, -5.098, 12.253], [0.259, -2.732, 12.378], [3.162, -8.738, 12.338], [7.117, -8.066, 12.143], [-0.923, -8.158, 12.126], [-1.224, -4.269, 13.228], [6.53, -3.864, 13.118], [9.95, -6.776, 13.175], [2.126, -6.882, 13.092], [-0.223, -6.219, 12.932], [7.552, -6.036, 12.956], [-3.04, -6.69, 15.441], [-4.614, -8.742, 15.494], [-1.999, -9.127, 15.46], [1.061, -9.577, 15.154], [-6.45, -10.692, 15.311], [-3.651, -11.175, 15.515], [-0.747, -11.518, 15.442], [1.985, -12.026, 15.608], [4.906, -12.412, 15.374], [-5.358, -13.296, 15.566], [-2.452, -13.534, 15.369], [0.286, -13.993, 15.448], [3.096, -14.392, 15.497], [-1.345, -16.057, 15.45], [1.447, -16.397, 15.443], [-4.556, -7.18, 17.562], [-6.254, -9.231, 17.538], [-3.445, -9.647, 17.598], [-0.547, -9.981, 17.53], [-7.957, -11.219, 17.531], [-5.196, -11.646, 17.561], [-2.249, -12.048, 17.555], [0.441, -12.447, 17.598], [3.43, -12.87, 17.583], [-1.813, -7.593, 17.586], [-3.913, -14.09, 17.546], [-1.214, -14.486, 17.527], [1.64, -14.866, 17.569], [2.204, -10.414, 17.572], [-0.03, -16.917, 17.541], [-3.052, -6.675, 19.752], [-4.759, -8.698, 19.752], [-1.924, -9.103, 19.752], [0.911, -9.508, 19.752], [-6.466, -10.722, 19.752], [-3.631, -11.126, 19.752], [-0.796, -11.531, 19.752], [2.039, -11.936, 19.752], [4.874, -12.34, 19.752], [-5.338, -13.149, 19.752], [-2.503, -13.554, 19.752], [0.332, -13.959, 19.752], [3.167, -14.363, 19.752], [-1.374, -15.982, 19.752], [1.46, -16.386, 19.752], [-4.566, -7.215, 21.908], [-6.273, -9.238, 21.908], [-3.438, -9.643, 21.908], [-0.603, -10.047, 21.908], [-7.98, -11.261, 21.908], [-5.145, -11.666, 21.908], [-2.31, -12.07, 21.908], [0.525, -12.475, 21.908], [3.36, -12.88, 21.908], [-1.731, -7.62, 21.908], [-4.017, -14.094, 21.908], [-1.182, -14.498, 21.908], [1.653, -14.903, 21.908], [2.232, -10.452, 21.908], [-0.053, -16.926, 21.908]]}, "structure_relaxed_by_DFT": {"cell_angstrom": [[-5.12, -6.069, 0.0], [10.761, -6.069, 0.0], [0.0, 0.0, 27.408]], "elements": ["Y", "Y", "O", "O", "O", "O", "O", "O", "Y", "Y", "O", "O", "O", "O", "Si", "Si", "Si", "Si", "O", "O", "O", "O", "Y", "Y", "O", "O", "O", "O", "O", "O", "Y", "Y", "Y", "Y", "O", "O", "O", "O", "O", "O", "Y", "Y", "O", "O", "O", "O", "Si", "Si", "Si", "Si", "O", "O", "O", "O", "Y", "Y", "O", "O", "O", "O", "O", "O", "Y", "Y", "Os", "Os", "Os", "Os", "Os", "Os", "Os", "Os", "Os", "Os", "Os", "Os", "Os", "Os", "Os", "Os", "Os", "Os", "Os", "Os", "Os", "Os", "Os", "Os", "Os", "Os", "Os", "Os", "Os", "Os", "Os", "Os", "Os", "Os", "Os", "Os", "Os", "Os", "Os", "Os", "Os", "Os", "Os", "Os", "Os", "Os", "Os", "Os", "Os", "Os", "Os", "Os", "Os", "Os", "Os", "Os", "Os", "Os", "Os", "Os"], "positions_angstrom": [[4.06, -7.128, 5.669], [1.24, -1.059, 5.669], [9.755, -6.316, 5.5], [1.814, -6.316, 5.5], [4.985, -9.04, 5.752], [2.164, -2.97, 5.752], [-3.149, -5.138, 6.25], [4.792, -5.138, 6.25], [0.795, -4.426, 6.514], [3.616, -10.495, 6.514], [7.777, -7.99, 6.462], [-0.164, -7.99, 6.462], [-0.293, -2.395, 6.711], [2.528, -8.464, 6.711], [9.219, -7.388, 6.63], [1.278, -7.388, 6.63], [-2.506, -5.522, 7.696], [5.435, -5.522, 7.696], [5.044, -7.14, 7.769], [-2.897, -7.14, 7.769], [-0.93, -5.231, 7.824], [7.011, -5.231, 7.824], [6.379, -9.077, 7.683], [3.559, -3.008, 7.683], [9.441, -6.542, 8.027], [1.5, -6.542, 8.027], [1.505, -3.737, 8.432], [4.325, -9.806, 8.432], [-3.4, -4.798, 8.832], [4.541, -4.798, 8.832], [0.383, -1.705, 9.018], [3.204, -7.774, 9.018], [0.508, -5.256, 9.636], [8.433, -5.254, 9.62], [7.077, -8.29, 9.632], [-0.927, -8.288, 9.62], [-0.613, -3.287, 10.391], [2.207, -9.326, 10.324], [10.172, -6.48, 10.62], [2.244, -6.493, 10.632], [-2.694, -3.958, 10.932], [5.256, -3.886, 10.942], [4.682, -7.897, 10.828], [1.785, -1.817, 10.865], [-1.396, -5.97, 10.834], [6.536, -5.93, 10.823], [6.257, -7.567, 10.821], [-1.756, -7.587, 10.817], [2.559, -5.7, 12.028], [5.278, -11.734, 12.01], [1.26, -4.69, 12.008], [3.97, -10.733, 11.93], [-4.086, -4.986, 12.245], [4.0, -5.12, 12.245], [0.239, -2.713, 12.344], [3.114, -8.716, 12.261], [7.113, -8.054, 12.132], [-0.932, -8.155, 12.107], [-1.257, -4.248, 13.138], [6.532, -3.842, 13.072], [9.914, -6.751, 13.174], [2.141, -6.864, 13.158], [-0.262, -6.206, 12.879], [7.536, -5.994, 12.886], [-2.981, -6.66, 15.412], [-4.576, -8.699, 15.443], [-1.949, -9.089, 15.424], [1.044, -9.542, 15.201], [-6.416, -10.635, 15.266], [-3.627, -11.116, 15.467], [-0.725, -11.514, 15.406], [2.028, -11.974, 15.54], [4.896, -12.38, 15.355], [-5.362, -13.205, 15.504], [-2.478, -13.493, 15.329], [0.345, -13.962, 15.404], [3.106, -14.361, 15.451], [-1.325, -15.996, 15.408], [1.451, -16.388, 15.403], [-4.524, -7.165, 17.509], [-6.222, -9.203, 17.503], [-3.422, -9.614, 17.524], [-0.532, -9.989, 17.48], [-7.936, -11.202, 17.493], [-5.143, -11.625, 17.517], [-2.25, -12.03, 17.495], [0.508, -12.427, 17.54], [3.413, -12.848, 17.517], [-1.745, -7.567, 17.533], [-3.938, -14.069, 17.49], [-1.182, -14.462, 17.484], [1.662, -14.866, 17.498], [2.256, -10.4, 17.533], [-0.028, -16.894, 17.48], [-3.023, -6.665, 19.658], [-4.73, -8.688, 19.658], [-1.895, -9.093, 19.658], [0.94, -9.497, 19.658], [-6.436, -10.711, 19.658], [-3.602, -11.116, 19.658], [-0.767, -11.52, 19.658], [2.068, -11.925, 19.658], [4.903, -12.33, 19.658], [-5.308, -13.139, 19.658], [-2.473, -13.544, 19.658], [0.362, -13.948, 19.658], [3.196, -14.353, 19.658], [-1.345, -15.971, 19.658], [1.49, -16.376, 19.658], [-4.537, -7.204, 21.813], [-6.244, -9.228, 21.813], [-3.409, -9.632, 21.813], [-0.574, -10.037, 21.813], [-7.95, -11.251, 21.813], [-5.116, -11.655, 21.813], [-2.281, -12.06, 21.813], [0.554, -12.465, 21.813], [3.389, -12.869, 21.813], [-1.702, -7.609, 21.813], [-3.987, -14.083, 21.813], [-1.152, -14.488, 21.813], [1.683, -14.892, 21.813], [2.261, -10.442, 21.813], [-0.024, -16.916, 21.813]]}, "run_times": ["search of a film's placings with PET-MAD (124 atoms): 64 s on 16 vCPUs (Intel Xeon).", "r²SCAN+rVV10 relaxation of a slab, 5 runs (60 to 124 atoms): 55 to 516 s each on 16 vCPUs (AMD EPYC, Intel Xeon).", "r²SCAN+rVV10 levels of a slab (124 atoms): 64 s on 16 vCPUs (AMD EPYC)."]}